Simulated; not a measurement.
{"formula": "Bi2NiTiO6", "space_group": "P2_1/c", "property": "magnetic ground state among collinear orders", "method": {"name": "r²SCAN+U (U = 2.4 eV on Ni and 1.4 eV on Ti)", "program": "dft", "known_error": "On oxides and halides with a U in our tests, it told rightly whether a magnet has a net moment or is an antiferromagnet in 158 of 184, missed measured ordered moments by 0.3 μB on average, and gave an order to 10 of 11 that really have none. Its competing phases and elements may have used any of our builds. Put on one zero, their energies agreed within 0.13 meV per atom in nine of ten, but about one magnetic run in fifty ended in another state."}, "notes": ["The moments are spins alone, and a site's is that within a sphere whose radius is about 0.4 of its atom's shortest bond.", "A label such as O1 counts that element's sites, in the structure's order.", "The values with spin–orbit coupling rest on a further run, with no atom moved and the spins started along c. All the others leave it out.", "In our tests on oxides of divalent Mn or Ni, the gap in r²SCAN with a U was mostly too narrow, by up to 1.8 eV.", "With spin–orbit coupling a gap in r²SCAN+U is usually too narrow, so it needn't be nearer the real one than the gap without."], "caution": "Some of these results are doubtful; see the notes after them.", "values": {"magnetic_order": "antiferromagnetic", "kind_of_order_is_decided_in_this_method": true, "net_moment_μB_per_formula_unit": 0.0, "site_moments_μB": {"Ni": [1.7, -1.7], "O1": [0.03, -0.03], "O2": [0.04, -0.04]}, "with_spin_orbit": {"sizes_of_spin_moments_μB": {"Ni": 1.7}}, "without_it_on_the_same_k_points": {"sizes_of_spin_moments_μB": {"Ni": 1.7}}, "list_of_orders": [{"order": "the ground state's order (spins opposed in all of the Ni–Ni pairs at 5.43 Å, all at 5.51 Å, none at 5.55 Å and none at 5.67 Å)", "energy_meV_per_magnetic_atom": -3.8}, {"order": "spins opposed in all of the Ni–Ni pairs at 5.43 Å, none at 5.51 Å, all at 5.55 Å and none at 5.67 Å", "energy_meV_per_magnetic_atom": -3.7}, {"order": "spins opposed in all of the Ni–Ni pairs at 5.43 Å, half at 5.51 Å, half at 5.55 Å and none at 5.67 Å", "energy_meV_per_magnetic_atom": -2.6}, {"order": "spins opposed in none of the Ni–Ni pairs at 5.43 Å, half at 5.51 Å, half at 5.55 Å and all at 5.67 Å", "energy_meV_per_magnetic_atom": -2.3}, {"order": "parallel spins", "energy_meV_per_magnetic_atom": 0}]}, "structure": {"cell": {"a": 5.427, "b": 5.673, "c": 9.455, "beta": 124.51}, "sites": [["Bi", "4e", 0.2405, 0.0498, 0.7491], ["Ni", "2a", 0, 0, 0], ["Ti", "2d", 0.5, 0, 0.5], ["O", "4e", 0.1563, 0.1886, 0.4551], ["O", "4e", 0.2675, 0.7074, 0.4515], ["O", "4e", 0.3542, 0.0294, 0.2558]], "relaxed_in": "r²SCAN+U (U = 2.4 eV on Ni and 1.4 eV on Ti)", "starting_structure": "a calculated one from the Alexandria database"}, "ground_state": {"method": "r²SCAN+U", "program": "dft", "energy_above_hull_meV_per_atom": 37}, "notes_on_the_results": {"notes": ["By their coarse meshes of k-points, the list's energies can be several meV off.", "Spins are opposed in all of the Ni–Ni pairs at 5.43 Å and in all at 5.51 Å. The spins form alternating (1 0 −2) layers, 4.4 Å apart.", "This is the lowest state found from nine collinear starts. The list's distances and energies, per Ni, are from rougher runs with fewer k-points, on the structure relaxed from parallel spins. With the full k-points, and relaxed only where that promised a gain, this state lies 3.8 meV per Ni below parallel spins. Relaxing this order promised next to no gain, so its structure is the one to which the parallel start relaxed. The list leaves out further states, from −1.0 up.", "The ground state's band edges weren't searched for again with spin–orbit coupling, so its gap with that may be too wide."]}}